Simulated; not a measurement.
{"formula": "Zr5NiSb3", "space_group": "P6_3/mcm", "property": "optical response and colour of a metal", "method": {"name": "r²SCAN", "program": "dft", "known_error": "In our tests on 21 metals, its reflectance near 633 nm missed the measured one by 4 percentage points in the median, but by 19 to 28 in copper, TiN and AuAl₂, and in an earlier test by 38 in VN."}, "notes": ["The spectrum is that of independent particles, without local fields or spin–orbit coupling. The free electrons' damping isn't calculated, but taken as 0.1 eV. The transitions between bands are smeared by 0.1 eV, and their lifetimes, which would smooth peaks and dips, are left out.", "A reflectance is a flat surface's at normal incidence, and the colour is that of its mirror reflection in daylight. They and ε are means over polarisations. The film is free-standing and has that mean ε, and the sunlight is AM1.5G. The sphere is far smaller than the wavelength, and a value for a range is a mean over photon energy.", "The lowest plasmon is taken as the first energy at which ε₁ rises through zero with an ε₂ under 2, or under 5 if that zero is sharp. The strongest peak of energy loss can lie far higher. Over 8 eV ε₁ often grazes zero, so the plasmon can be many eV wide, and another zero could have counted. Its energy hasn't been tested against measurement."], "structure": {"cell": {"a": 8.613, "c": 5.785}, "sites": [["Zr", "4d", "1/3", "2/3", 0], ["Zr", "6g", 0.2553, 0, 0.25], ["Ni", "2b", 0, 0, 0], ["Sb", "6g", 0.6115, 0, 0.25]], "relaxed_in": "r²SCAN", "starting_structure": "a calculated one from the Materials Project"}, "values": {"unscreened_plasma_energy_of_free_electrons_eV": 3.13, "least_unscreened_plasma_energy_over_polarisations_eV": 2.21, "polarisation_of_plasmon_and_onset": "along c", "lowest_plasmon_eV": 17.63, "interband_onset_eV": null, "reflectance_percent": {"450 nm": 44, "550 nm": 48, "633 nm": 51, "650 nm": 50}, "permittivity_at_633_nm": {"ε1": 2.8, "ε2": 19}, "interband_ε2": {"0.5 eV": 55, "0.75 eV": 41, "1 eV": 31, "1.25 eV": 25, "1.5 eV": 20, "2 eV": 19, "3 eV": 14, "5 eV": 11}, "colour_CIELAB": {"L*": 75, "a*": 1, "b*": 4, "C*": 4}, "sunlight_absorbed_by_an_opaque_piece_percent": 47, "daylight_through_a_10_nm_film_percent": 27, "width_of_hyperbolic_range_eV": 0.0, "absorption_of_a_small_sphere_in_water_um2_per_um3": {"400 to 700 nm": 14, "700 to 1350 nm": 5.7}, "mean_interband_ε2_from_800_to_2500_nm": 34}, "ground_state": {"method": "r²SCAN", "program": "dft", "energy_above_hull_meV_per_atom": 0, "magnetic_order": "none"}, "notes_on_the_results": {"notes": ["The free electrons' plasma energy is 3.13 eV (2.2 across c and 4.4 along c). The plasmon is given for light polarised along c, where the crystal conducts best. That polarisation's ε₁ first rises through zero at 1.52 eV, but with an ε₂ of 21 that is too damped to count as a plasmon. The lowest zero that is sharp, or has little loss, is the plasmon at 17.63 eV.", "For light polarised along c, the ε₂ of the transitions between bands is already over 1 at 0.3 eV, the lowest energy that is looked at, so no onset is given. A clear window, in which it stays under 1 just above the plasmon, is looked for only where the plasmon lies under 5 eV.", "At 633 nm, depending on the polarisation, it reflects 48% across c and 57% along c, a contrast of 9 points.", "The absorption of a small sphere of it in water has no strong, clear peak between 0.5 and 5 eV, but rises to 46 μm² per μm³ by 5 eV. The sphere's plasmon needs ε₁ near −3.5 and a small ε₂.", "From 0.37 eV to 1.51 eV, ε₁ is negative for one polarisation and positive for another, and that is the widest of several such stretches. But to count as hyperbolic it has to be larger in size than ε₂ in both, and no such range is 0.05 eV wide. Within that stretch it comes nearest at 0.49 eV, where ε is 10 + 62i across c and −59 + 66i along c."]}, "run_times": {"this_property": ["r²SCAN single point with independent-particle optics (18 atoms, 200 k-points, 166 empty bands): 58 min on 4 vCPUs (AMD EPYC)."]}}